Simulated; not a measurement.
{"formula": "EuGdCuS3", "space_group": "Cmcm", "property": "Mössbauer parameters", "of": {"nucleus": "155Gd"}, "method": {"name": "r²SCAN", "program": "dft", "known_error": "In our tests its isomer shifts missed 17 measured ones by 0.02 mm/s on average, of a range of 0.7."}, "notes": ["The parameters are for atoms at rest. Velocities are for the γ ray of 86.5 keV. The coupling is eQVzz, for the ground level's tabulated quadrupole moment Q of +1270 mb (Stone, IAEA, INDC(NDS)-0833, 2021).", "The isomer shift is against a source in SmPd₃, from the density at the nucleus by a straight line that is fitted to the measured shifts of 17 sites. Thirteen of those sites are in closely related silicides, and none is in an oxide. In our tests on three metals, Vzz was 0.4 to 1.6 times the measured one.", "Spin–orbit coupling is left out, which can move the gradients at and beside Eu and Gd. In our tests it moved some heavy elements' by next to nothing, and Bi's in Bi₂Se₃ by over half.", "The gradients are those of the magnetic state, whose order, uneven filling of the orbitals or slight distortion can give a site a gradient or an asymmetry that the structure's symmetry forbids.", "The remaining notes are on the crystal's structure and ground state.", "r²SCAN can make the volume of a compound of divalent Eu 5% too small.", "r²SCAN puts europium's filled 4f states too high, so the real gap may be much wider than r²SCAN's.", "r²SCAN can choose the wrong magnetic order, or give one to a crystal that really has none."], "values": {"sites": {"Gd": {"isomer_shift_mm_per_s": 0.55, "quadrupole_coupling_mm_per_s": 1.41, "Vzz_1e21_V_per_m2": 3.2, "asymmetry": 0.56, "Vzz_axis": "at 73° to its shortest bond (to S)"}}}, "structure": {"cell": {"a": 3.924, "b": 12.786, "c": 10.319}, "sites": [["Eu", "4c", 0, 0.2494, 0.25], ["Gd", "4a", 0, 0, 0], ["Cu", "4c", 0, 0.5257, 0.25], ["S", "4c", 0, 0.9209, 0.25], ["S", "8f", 0, 0.3605, 0.575]], "relaxed_in": "r²SCAN", "starting_structure": "a calculated one from the Open Quantum Materials Database"}, "ground_state": {"method": "r²SCAN", "program": "dft", "energy_above_hull_meV_per_atom": 0, "magnetic_order": "antiferromagnetic"}, "notes_on_the_results": {"notes": ["No hyperfine field is given, since in our tests at Eu and Gd its contact part was 3 to 8 times the whole measured field."]}, "run_times": {"this_property": ["r²SCAN single point with electric field gradients (24 atoms, 90 k-points, spin-polarised): 95 s on 16 vCPUs (Intel Xeon)."]}}